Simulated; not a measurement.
{"formula": "SrLuCuS3", "space_group": "Cmcm", "property": "point defect", "of": {"defect": "Cu on Lu's site"}, "method": {"name": "HSE06 supercell at one k-point, with the atoms held where r²SCAN left them after a search in PBEsol, and corrected for its size", "program": "VASP 6.6.1, with our DFT code for the band gap and the permittivities, and pydefect 0.10.1 for the correction"}, "notes": ["Charges from 0 to −4 were calculated, in a supercell of 60 atoms whose images lie 10.0 Å apart. There, at one mean-value k-point, away from Γ, VASP relaxed 17 defect structures with PBEsol, and then, with r²SCAN, the best at each charge that the defect held. A relaxation stops, often at its first step in the second functional, once it is predicted to gain under 4 meV more in the first or 8 meV in the second, and that gain is counted. One that runs out of steps may have up to 50 meV left. The size correction (after Kumagai and Oba) uses a static permittivity of 11.7 to 17.7 by axis.", "VASP then ran HSE06 on five of the defect's structures and on the perfect cell, with the atoms held. Those are the states that were stable in r²SCAN or might become so, with any other spin that lay lowest in PBEsol but that neither of the two could hold, and the hybrid hasn't tested any other charge. The valence-band top is the perfect cell's highest level, moved by r²SCAN's step from its k-point to the true top, and the gap of 2.3 eV is HSE06's by our DFT code.", "Each charge's spin was chosen at a k-point that splits degenerate levels, and in PBEsol unless another came close there, so a higher one may be the true one. Only the nearest neighbours are listed, so longer bonds may be left out.", "The remaining notes are on the crystal's structure and ground state.", "r²SCAN puts Cu's and Ag's filled d levels too high, so such a compound's gap is typically 0.6 to 1.1 eV too narrow, and can close."], "caution": "Some of these results are doubtful; see the notes after them.", "structure": {"cell": {"a": 3.889, "b": 12.977, "c": 10.01}, "sites": [["Sr", "4c", 0, 0.2518, 0.25], ["Lu", "4a", 0, 0, 0], ["Cu", "4c", 0, 0.5283, 0.25], ["S", "4c", 0, 0.9256, 0.25], ["S", "8f", 0, 0.3653, 0.5648]], "relaxed_in": "r²SCAN", "starting_structure": "a measured one from the Crystallography Open Database"}, "values": {"host_band_gap_eV": 2.27, "stable_charges": [0, -1, -2], "further_charges_may_be_stable": true, "transition_levels": [{"charges": "0/-1", "above_valence_band_eV": null, "below_conduction_band_eV": null}, {"charges": "-1/-2", "above_valence_band_eV": 0.67, "below_conduction_band_eV": 1.6}]}, "ground_state": {"method": "r²SCAN", "program": "our DFT code", "energy_above_hull_meV_per_atom": 0, "magnetic_order": "none"}, "notes_on_the_results": {"notes": ["A carrier that is widely spread in r²SCAN isn't shown to be localised in the hybrid. In so small a cell its exchange with itself and the size correction then make its level too deep, so that isn't settled. In our tests such acceptors came out 0.15 to 0.35 eV deeper than measured.", "As the Fermi level rises through the gap, the defect's charge goes from 0 to −1, then −2. (0/−1) isn't settled, and came out 0.01 eV above the valence-band top and 2.26 eV below the conduction-band bottom. (−1/−2) lies 0.67 eV above the valence-band top and 1.60 eV below the conduction-band bottom. No positive state was found to be stable in the gap.", "Counting from the valence-band top, the study from r²SCAN's energies, in the same gap, has (0/−1) not settled; (−1/−2) at 0.99 eV.", "At a charge of −2, it has 3 S at 2.25 to 2.32 Å and 2 Cu at 2.48 to 3.08 Å, where Lu had 6 S at 2.69 Å and 4 Cu at 3.19 Å (of which 2 Cu are now 3.59 to 4.10 Å away and 3 S are now 3.32 to 3.68 Å away), and lies 1.1 Å off the site. At a charge of −1, with one unpaired electron and 30% of the atoms' spin on one Cu, it has 3 S at 2.25 to 2.34 Å and 2 Cu at 2.63 to 2.88 Å, where Lu had 6 S at 2.69 Å and 4 Cu at 3.19 Å (of which 2 Cu are now 3.49 to 3.90 Å away and 3 S are now 3.17 to 3.56 Å away), and lies 0.9 Å off the site. At a charge of 0, it has 3 S at 2.27 to 2.32 Å and 2 Cu at 2.54 to 2.67 Å, where Lu had 6 S at 2.69 Å and 4 Cu at 3.19 Å (of which 2 Cu are now 3.92 Å away and 3 S are now 3.31 to 3.61 Å away), and lies 1.1 Å off the site.", "Where Cu has a partly filled d or f shell, its levels are less sure, since its structures and spins come from semilocal functionals, and a hybrid too can misplace such a shell. No run was made at a positive charge, since the search stops where PBEsol shows no level of the defect's own for more holes, so such a state isn't ruled out.", "These further numbers aren't settled. Another state at a charge of 0 isn't counted, since a carrier has a wide orbital, which in so small a cell gains too much by exchange with itself. If it is counted, then by HSE06's own states, at 0, −1 and −2, (0/−1) lies 0.09 eV above the valence-band top. The energy of so spread a hole depends on the cell. At its one k-point, the perfect crystal's highest filled level lies 0.17 eV below the valence-band top, and the hole gains up to 0.10 eV by exchange with itself.", "The remaining notes are on the crystal's structure and ground state.", "An estimate puts this formula's other structure higher. It rests on a stored DFT result in our DFT code's r²SCAN+rVV10, shifted by a fit to the scale of our DFT code's r²SCAN. Only the shift depends on a structure that a learned potential relaxed."], "on_the_method": {"known_error": "This sort of defect wasn't checked systematically, but donors' levels deeper than 0.1 eV were 0.3 eV from measured ones on average, and anion vacancies' 0.5 eV."}}, "run_times": {"this_property": ["Our DFT code, r²SCAN single point (12 atoms, 48 k-points): 11 s on 4 vCPUs (Intel Xeon).", "Our DFT code, HSE06 single point (12 atoms, 48 k-points): 44 s on 16 vCPUs (AMD EPYC).", "Our DFT code, r²SCAN single point with band energies (12 atoms, 96 k-points, bands at 4 k-points): 18 s on 4 vCPUs (Intel Xeon).", "Our DFT code, r²SCAN DFPT Γ-point phonons, permittivity and Born charges with their ground state (12 atoms, 81 k-points, further k-points of its own for the field's response): 51 s on 16 vCPUs (AMD EPYC).", "pydefect, finite-size charge corrections, 23 runs: 2 to 4 s each on 4 vCPUs, summing to 66 s.", "Its runs, timed or not, include those on the perfect crystal, and the semilocal search for the defect's structures."]}}